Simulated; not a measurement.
{"step": "SiHI3* → SiHI2* + I*", "face": "NiSi₂(111)", "about": "Part of a network of reactions for the thermal atomic layer deposition of NiSi2 on itself. The slab was cut from the crystal at rev-vdW-DF2's lattice (a = 5.437 Å), and is 10.9 Å thick, with its lowest 50% of atoms held and Si outermost. In rev-vdW-DF2 it had the lowest surface energy of 18 endings of 9 low-index faces that aren't polar, each in its smallest cell, at chemical potentials midway between those of the film's equilibria with its two neighbouring solids. In rev-vdW-DF2's tests of this slab with Cl, CO and an adatom, a finer k-mesh than the energies' moved an energy of adsorption by up to 0.02 eV (2.5%), a wider cell (where the site was the same) by 0.009 eV (1.1%), and more held layers by 0.01 eV (1.2%), where the percentages are of those energies' mean size.", "method": "Plane-wave PAW DFT in our DFT code. rev-vdW-DF2 made the structures and vibrations, from starts that learned potentials proposed, and r²SCAN+rVV10, optB88-vdW and RPBE are single points on those structures. optB88-vdW is close kin to rev-vdW-DF2, so their agreement shows little, and RPBE has no dispersion, so it binds large fragments too weakly. A star marks what is adsorbed. Each fragment is alone in its cell on a clean face, where a film that grows is crowded and rough. Energies are electronic, with no zero-point energy unless they say so. The slab is Ni36Si72, with its lowest 54 atoms held, in a cell of 1.15 nm² by 30 Å, with a dipole correction. Its k-mesh is 2×2 shifted for structures and 3×3 shifted for energies, which are extrapolated from a Gaussian smearing of 0.2 eV. Each energy had a search for lower electronic states. rev-vdW-DF2's also tested for a magnet, and the other methods have spin only where it found one. Wavenumbers are with the slab held still, so by the reduced mass the stretch of a bond to one of its atoms is too low, by up to about half where that atom is much the lighter. Reactants and products are each at their lowest found, and apart, from runs that aren't among those timed here. For a metal complex that any cycle doses, a whole silane, H2, O2, O3 and N2O, that is only among the forms in which it lands from the gas. Free molecules and solids were relaxed in rev-vdW-DF2 too, in cells and meshes of their own, and each method has one cutoff for them and the slab. Atoms count as bonded within 1.22 times the sum of their covalent radii plus 0.1 Å, and hollows of different stacking aren't told apart.", "search": "The learned potential PET-MAD began 18 scans and 40 guesses with the bonds half made, and refined the lowest, which it also tried at 24 other places. Another learned potential climbed from 32 copies of the lowest tops. DFT tried 2 of the lowest paths, and a lower one may exist. Moves between sites and conformers are taken to be faster than the step. One calculator jumped between all these structures, which is the likely cause of any warning on its trajectory's energy.", "known_errors": ["Against 15 barriers of small molecules on Ru, Rh, Ir and NiAl, derived from measurements (three are those of functionals that match molecular beams, one of them RPBE), the mean absolute error was 0.41 eV (46% of the mean size) in rev-vdW-DF2, 0.50 (55%) in r²SCAN+rVV10, 0.35 (39%) in optB88-vdW and 0.16 (18%) in RPBE. On average rev-vdW-DF2 put the 7 from the gas 0.56 eV (77%) too low, the 5 splittings on the surface 0.29 eV (31%) too low and the 3 recombinations 0.28 eV (22%) too high. In rev-vdW-DF2, 29 differences between them of over 0.2 eV (0.87 on average) were 58% off, and 86% had the right sign. So rev-vdW-DF2 missed our pass mark (0.2 eV and 25%, with differences under 50% off and 85% right in sign). RPBE met it. Trends between faces are barely tested. No measured case had a halogen, a precursor or a large ligand, or was on Mo or a silicide.", "A random 162 steps were searched again on PET-MAD alone, about three times as hard and from another seed. In rev-vdW-DF2 its top was over 0.1 eV lower (about 14% of a typical barrier) in 24, and that much higher in 11. Only 10 of the lower ones were converged saddles that lead to the products, and those were at most 0.5 eV lower.", "As a test of the program alone, VASP made r²SCAN+rVV10 single points on the same structures for 1099 steps of smaller fragments without spin. Its barriers differed from our DFT code's by a mean 0.004 eV (0.6% of their mean size), and by at most 0.03."], "outcome": "The top is a saddle that was converged on DFT's forces, with a negative curvature along its mode. DFT relaxations from its two sides gave the structures before and after it. Those could stop at 0.05 eV/Å, so either may be a shelf and no true minimum. The saddle's mode hardly changes the reacting Si–I distance, so it's mainly another motion, such as a turn, a slide or an approach to the slab.", "top_above_the_reactants_eV": {"rev-vdW-DF2": 0.27, "r²SCAN+rVV10": 0.37, "optB88-vdW": 0.29, "RPBE": 0.43, "range": "0.16 eV, 47% of their mean size (0.10 eV without RPBE)"}, "top_above_the_free_molecule_eV": {"rev-vdW-DF2": -0.42, "r²SCAN+rVV10": -0.32, "optB88-vdW": -0.54, "RPBE": 0.76, "range": "1.30 eV, 255% of their mean size (0.22 eV without RPBE)", "signs": "differ, but only by RPBE's"}, "reaction_energy_eV": {"rev-vdW-DF2": -1.16, "r²SCAN+rVV10": -1.31, "optB88-vdW": -1.14, "RPBE": -1.1, "range": "0.21 eV, 18% of their mean size (0.17 eV without RPBE)", "signs": "agree"}, "rates": {"about": "By transition-state theory, at kT/h over the highest in free energy of the top and the two sides, with no tunnelling, diffusion or count of equivalent paths. Where two fragments meet, a constant is per site, and is to be multiplied by both coverages. The adsorbate's atoms vibrate harmonically on a rigid slab, with imaginary modes and those under 50 cm⁻¹ raised to that, which understates the entropy of what is loosely bound.", "°C": [200, 300, 400], "forward": {"rev-vdW-DF2_zero_point_change_to_the_top_eV": -0.01, "rev-vdW-DF2_prefactor_over_the_top_at_300_°C_per_s": "5.3e+12", "log10_rate_constant_per_s": {"rev-vdW-DF2": [9.9, 10.4, 10.8], "r²SCAN+rVV10": [8.9, 9.6, 10.1], "optB88-vdW": [9.7, 10.3, 10.7], "RPBE": [8.3, 9.1, 9.6], "range": [1.6, 1.3, 1.2], "range_without_RPBE": [1.0, 0.8, 0.7]}}, "backward": {"rev-vdW-DF2_zero_point_change_to_the_top_eV": 0.0, "rev-vdW-DF2_prefactor_over_the_top_at_300_°C_per_s": "5.0e+12", "log10_rate_constant_per_s": {"rev-vdW-DF2": [-2.5, 0.1, 2.0], "r²SCAN+rVV10": [-5.2, -2.0, 0.2], "optB88-vdW": [-2.6, 0.1, 2.0], "RPBE": [-3.6, -0.7, 1.3], "range": [2.7, 2.1, 1.8], "range_without_RPBE": [2.7, 2.1, 1.8]}}, "from_the_gas": {"about": "Of an ideal gas that is trapped at every collision, and then either leaves or takes this step, on 15 sites a nm².", "collisions_per_site_and_s_at_10_Pa": [4000.0, 3600.0, 3300.0], "log10_chance_per_collision": {"rev-vdW-DF2": [-0.8, -1.3, -1.7], "r²SCAN+rVV10": [-1.8, -2.2, -2.4], "optB88-vdW": [-0.1, -0.4, -0.9], "RPBE": [-13.3, -11.7, -10.5], "range": [13.2, 11.3, 9.6], "range_without_RPBE": [1.7, 1.8, 1.5]}}}, "in_rev-vdW-DF2": {"apart": {"SiHI3*": "no bond to the slab", "I*": "I to 1 Si", "SiHI2*": "Si to 1 Si"}, "along_the_path": {"before": {"eV_against_the_top_on_the_structures_mesh": -0.27, "parting_Si2–I5_Å": 2.46, "bonded": "no bond to the slab"}, "top": {"eV_against_the_top_on_the_structures_mesh": 0.0, "parting_Si2–I5_Å": 2.51, "bonded": "no bond to the slab"}, "after": {"eV_against_the_top_on_the_structures_mesh": -1.42, "parting_Si2–I5_Å": 4.17, "bonded": "Si to 1 Si; I to 1 Si"}}, "at_the_top": {"bonds_to_the_slab_Å": "none, and the nearest contact is 3.17 Å", "own_bonds_Å": {"I1–Si2": 2.51, "Si2–H3": 1.49, "Si2–I4": 2.51, "Si2–I5": 2.51}, "bader_charge_e": -0.12, "bader_charges_e": {"I1": -0.4, "Si2": 1.71, "H3": -0.62, "I4": -0.4, "I5": -0.4}, "work_function_eV": {"clean": 4.74, "with_it": 4.83}, "largest_move_of_a_slab_atom_Å": 0.16, "wavenumbers_cm-1": "111i 18 22 22 41 41 54 58 59 178 343 343 732 734 2144", "structure_Å": "I1 0.00 0.00 2.97; Si2 -2.15 1.24 3.33; H3 -2.15 1.24 4.82; I4 -2.15 3.72 2.98; I5 -4.30 -0.01 2.98"}}, "notes": ["SiHI3* is taken as it lands from the gas, with no full bond from its Si to the slab. A form with one may be much lower, and may be the one in which it lands on another face.", "In RPBE the reactant lies above the free molecule at this structure, so that method's rates here mean little."], "run_times": ["a search for a fragment's poses with the learned potential PET-MAD (113 atoms): 515 s on 16 vCPUs (AMD EPYC).", "a search for a step's saddles with the learned potential PET-MAD (113 atoms): 2,019 s on 16 vCPUs (AMD EPYC).", "rev-vdW-DF2 search for a saddle and its ends in our DFT code, with the learned potential PET-MAD choosing the steps (113 atoms): 718 s on 16 vCPUs (AMD EPYC).", "rev-vdW-DF2 relaxation of a slab in our DFT code (108 atoms): 33 s on 16 vCPUs (AMD EPYC).", "rev-vdW-DF2 single point on a slab in our DFT code, with a search for lower electronic states, 3 runs (108 to 113 atoms): 26 to 335 s each on 16 vCPUs (AMD EPYC).", "r²SCAN+rVV10 single point on a slab in our DFT code, with a search for lower electronic states, 2 runs (108 to 113 atoms): 154 to 170 s each on 16 vCPUs (AMD EPYC).", "optB88-vdW single point on a slab in our DFT code, with a search for lower electronic states, 2 runs (108 to 113 atoms): 47 to 51 s each on 16 vCPUs (AMD EPYC).", "RPBE single point on a slab in our DFT code, with a search for lower electronic states, 2 runs (108 to 113 atoms): 34 to 80 s each on 16 vCPUs (AMD EPYC, Intel Xeon).", "searches for saddles and their ends with a learned potential, and not DFT (113 atoms): 16 s on one shared H100.", "rev-vdW-DF2 force constants of an adsorbate by finite differences in our DFT code (113 atoms): 507 s on 16 vCPUs (AMD EPYC)."]}